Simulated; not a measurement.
{"formula": "CoPd4Pt3", "space_group": "C2/m", "property": "plasma frequency and Fermi velocity", "method": {"name": "r²SCAN", "program": "The DFT code and BoltzTraP2 26.3.1", "known_error": "In our tests on 28 metals, its plasma frequencies missed the measured ones by 13% in the median and were mostly too high, most of all in the magnets Fe and FeSn, at 1.7 and 2.6 times the measured."}, "notes": ["BoltzTraP2 interpolated the bands from 3852 irreducible k-points. The sums over the Fermi surface are at 300 K, without spin–orbit coupling. The plasma frequency is Drude's, unscreened. All electrons are taken to have one mean free path λ, which isn't calculated. Correlations that make electrons heavier are left out.", "These are the figures of the magnetic order that is given, and can change much with that order.", "The remaining notes are on the crystal's structure and ground state.", "r²SCAN puts the magnetic metals Cr, Fe and Co too low in energy beside many of their compounds, so one that has been made can seem unstable, most of all where that element is among its competing phases.", "r²SCAN can give a metal moments that are too large, or that the real one lacks, and can choose the wrong order."], "values": {"plasma_frequency_eV": 5.26, "rms_fermi_velocity_1e5_m_per_s": 3.99, "resistivity_times_mean_free_path_1e-16_ohm_m2": 8.43, "lowest_plasma_frequency_eV": 3.84, "highest_plasma_frequency_eV": 6.32, "resistivity_times_mean_free_path_along_best_axis_1e-16_ohm_m2": 5.81, "resistivity_times_mean_free_path_along_worst_axis_1e-16_ohm_m2": 15.1, "spin_polarisation_of_current_percent": 16}, "structure": {"cell": {"a": 18.803, "b": 2.745, "c": 4.727, "beta": 104.71}, "sites": [["Co", "2a", 0, 0, 0], ["Pd", "4i", 0.1215, 0, 0.7861], ["Pd", "4i", 0.3804, 0, 0.7192], ["Pt", "2d", 0, 0.5, 0.5], ["Pt", "4i", 0.2493, 0, 0.2497]], "relaxed_in": "r²SCAN", "starting_structure": "a calculated one from the Alexandria database"}, "ground_state": {"method": "r²SCAN", "program": "dft", "energy_above_hull_meV_per_atom": 48, "magnetic_order": "ferromagnetic"}, "notes_on_the_results": {"notes": ["The plasma frequency is 6.32 eV along b, 5.32 along c and 3.84 normal to the bc plane, with a root mean square of 5.26.", "The resistivity times λ is 5.81 × 10⁻¹⁶ Ω m² along b, 8.53 along c and 15.1 normal to the bc plane, with a harmonic mean of 8.43.", "The mean plasma frequency is 4.00 eV for the majority spin and 3.41 eV for the minority spin, which add in squares. In these sums the two spins have 0.29 and 0.69 states per eV and atom, with root-mean-square velocities of 5.63 and 3.08 × 10⁵ m/s. With one relaxation time, the current's spin polarisation is 16%, in favour of the majority spin."]}, "run_times": {"this_property": ["r²SCAN single point with band energies, 18 runs (8 atoms, 784 k-points, spin-polarised): from 24 s (bands at 180 k-points) to 2.0 min (bands at 247 k-points) on 16 vCPUs, summing to 18 min.", "BoltzTraP2, band interpolation and Boltzmann transport, 3 runs (8 atoms, 31 bands): from 22 s (180 irreducible k-points) to 29 s (1,332 irreducible k-points) on 4 vCPUs (AMD EPYC), summing to 74 s.", "BoltzTraP2, band interpolation and Boltzmann transport (8 atoms, 31 bands, 3,852 irreducible k-points): 38 s on 32 vCPUs (AMD EPYC).", "Together these used 5.1 vCPU-hours."]}}